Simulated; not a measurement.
{"formula": "Sr2MgPt4In3", "space_group": "P-4m2", "property": "plasma frequency and Fermi velocity", "method": {"name": "r²SCAN", "program": "The DFT code and BoltzTraP2 26.3.1", "known_error": "In our tests on 28 metals, its plasma frequencies missed the measured ones by 13% in the median and were mostly too high, most of all in the magnets Fe and FeSn, at 1.7 and 2.6 times the measured."}, "notes": ["BoltzTraP2 interpolated the bands from 228 irreducible k-points. The sums over the Fermi surface are at 300 K, without spin–orbit coupling. The plasma frequency is Drude's, unscreened. All electrons are taken to have one mean free path λ, which isn't calculated. Correlations that make electrons heavier are left out."], "structure": {"cell": {"a": 4.631, "c": 10.77}, "sites": [["Sr", "2g", 0, 0.5, 0.2627], ["Mg", "1a", 0, 0, 0], ["Pt", "1c", 0.5, 0.5, 0.5], ["Pt", "1d", 0, 0, 0.5], ["Pt", "2g", 0, 0.5, 0.8704], ["In", "1b", 0.5, 0.5, 0], ["In", "2g", 0, 0.5, 0.6245]], "relaxed_in": "r²SCAN", "starting_structure": "a calculated one from the Alexandria database"}, "values": {"plasma_frequency_eV": 4.56, "rms_fermi_velocity_1e5_m_per_s": 6.52, "resistivity_times_mean_free_path_1e-16_ohm_m2": 15.9, "lowest_plasma_frequency_eV": 3.85, "highest_plasma_frequency_eV": 4.88, "resistivity_times_mean_free_path_along_best_axis_1e-16_ohm_m2": 13.5, "resistivity_times_mean_free_path_along_worst_axis_1e-16_ohm_m2": 24.4}, "ground_state": {"method": "r²SCAN", "program": "dft", "energy_above_hull_meV_per_atom": 57, "magnetic_order": "none"}, "notes_on_the_results": {"notes": ["The plasma frequency is 4.88 eV in the ab plane and 3.85 along c, with a root mean square of 4.56. On their own k-mesh, these sums have 0.43 states per eV and atom at the Fermi level.", "The resistivity times λ is 13.5 × 10⁻¹⁶ Ω m² in the ab plane and 24.4 along c, with a harmonic mean of 15.9."]}, "run_times": {"this_property": ["r²SCAN single point with band energies (10 atoms, 196 k-points, bands at 40 k-points): 31 s on 4 vCPUs (AMD EPYC).", "r²SCAN single point with band energies, 4 runs (10 atoms, 196 k-points): from 17 s (bands at 228 k-points) to 35 s (bands at 320 k-points) on 16 vCPUs (AMD EPYC), summing to 1.8 min.", "BoltzTraP2, band interpolation and Boltzmann transport, 3 runs (10 atoms, 10 bands): from 6 s (40 irreducible k-points) to 7 s (228 irreducible k-points) on 4 vCPUs (AMD EPYC), summing to 19 s.", "Together these used 31 vCPU-minutes."]}}